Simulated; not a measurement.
{"formula": "ZrCo3Ga2", "space_group": "P-3m1", "property": "Bader charges", "method": {"name": "r²SCAN, with Bader's analysis of the density", "program": "our DFT code", "known_error": "In our tests on over 100 crystals, our DFT code's and VASP's mean charges of an element differed by 0.01 e in the median, and by about 0.3 e at most, in perchlorates, where our DFT code's match a calculation with all the electrons."}, "notes": ["Sites are numbered by element in the order of the structure's list, and are given only where an element's atoms differ by 0.05 e or more.", "A Bader charge is not an oxidation state: in a salt it's usually smaller, and in an alloy it also counts how the atoms share the space.", "Our own script averages the atoms' charges, and gives any maximum of the density on a bond between two like atoms of a non-metal or metalloid to those atoms.", "Electrons between the atoms, as in an electride, count as an atom's unless the density has a maximum there.", "The remaining notes are on the crystal's structure and ground state.", "r²SCAN puts the magnetic metals Cr, Fe and Co too low in energy beside many of their compounds, so one that has been made can seem unstable, most of all where that element is among its competing phases.", "r²SCAN can give a metal moments that are too large, or that the real one lacks, and can choose the wrong order."], "caution": "The crystal's structure or ground state is in some doubt; see the notes after the results.", "structure": {"cell": {"a": 4.212, "c": 10.331}, "sites": [["Zr", "2d", "1/3", "2/3", 0.1713], ["Co", "2c", 0, 0, 0.2639], ["Co", "2d", "1/3", "2/3", 0.4243], ["Co", "2d", "1/3", "2/3", 0.9161], ["Ga", "1a", 0, 0, 0], ["Ga", "1b", 0, 0, 0.5], ["Ga", "2d", "1/3", "2/3", 0.6643]], "relaxed_in": "r²SCAN", "starting_structure": "a calculated one from the Alexandria database"}, "values": {"mean_charges_e": {"Zr": 1.44, "Co": -0.52, "Ga": 0.06}, "charges_of_unlike_sites_e": {"Co1": -0.56, "Co2": -0.36, "Co3": -0.65, "Ga1": -0.13, "Ga2": 0.28, "Ga3": 0.05}, "mean_basin_volumes_Å3": {"Zr": 12.5, "Co": 13.5, "Ga": 13.2}}, "ground_state": {"method": "r²SCAN", "program": "our DFT code", "energy_above_hull_meV_per_atom": 36, "magnetic_order": "antiferromagnetic"}, "notes_on_the_results": {"notes": ["The remaining notes are on the crystal's structure and ground state.", "In its magnetic order, a distortion strains the crystal by up to 2.6% and shifts atoms by up to 0.04 Å, which is averaged out in the structure that is given."]}, "run_times": {"this_property": ["Our DFT code, r²SCAN single point with Bader charges (24 atoms, 294 k-points, spin-polarised): 1.9 min on 16 vCPUs (AMD EPYC)."]}}